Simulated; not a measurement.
{"formula": "Mg2GaPN4", "space_group": "Pmn2_1", "property": "point defect", "of": {"defect": "interstitial H"}, "method": {"name": "DD-RSH-CAM supercell at one k-point, with the atoms held where r²SCAN left them after a search in PBEsol, and corrected for its size", "program": "VASP 6.6.1, with our DFT code for the band gap and the permittivities, and pydefect 0.10.1 for the correction", "known_error": "Hydrogen's levels were 0.13 eV from measured ones on average in eight semiconductors, though in wide gaps it came out deep where a shallow state is also seen."}, "notes": ["Charges from +1 to −1 were calculated, in a supercell of 64 atoms whose images lie 9.8 Å apart. There, at one mean-value k-point, away from Γ, VASP relaxed eleven defect structures with PBEsol, and then, with r²SCAN, the best at each charge that the defect held. A relaxation stops, often at its first step in the second functional, once it is predicted to gain under 4 meV more in the first or 8 meV in the second, and that gain is counted. One that runs out of steps may have up to 50 meV left. The size correction (after Kumagai and Oba) uses a static permittivity of 7.3 to 9.7 by axis.", "VASP then ran DD-RSH-CAM on four of the defect's structures and on the perfect cell, with the atoms held. Those are the states that were stable in r²SCAN or might become so, and the hybrid hasn't tested any other charge. The valence-band top is the perfect cell's highest level, moved by r²SCAN's step from its k-point to the true top, and the gap of 4.9 eV is DD-RSH-CAM's by our DFT code. DD-RSH-CAM's share of exact exchange falls from 100% at short range to 23% at long range, which is the inverse of the crystal's electronic permittivity, and is half way between at 0.3 Å.", "Only its likeliest places were calculated, so a lower one may have been missed. Only the nearest neighbours are listed, so longer bonds may be left out.", "The remaining notes are on the crystal's structure and ground state.", "The gap in r²SCAN is typically 20 to 30% too narrow, by our tests."], "values": {"host_band_gap_eV": 4.91, "stable_charges": [1, -1], "transition_levels": [{"charges": "+1/-1", "above_valence_band_eV": 3.42, "below_conduction_band_eV": 1.48}]}, "structure": {"cell": {"a": 6.144, "b": 5.633, "c": 5.075}, "sites": [["Mg", "4b", 0.2479, 0.171, 0], ["Ga", "2a", 0, 0.3542, 0.4933], ["P", "2a", 0, 0.6644, 0.9904], ["N", "2a", 0, 0.3924, 0.1112], ["N", "2a", 0, 0.6553, 0.667], ["N", "4b", 0.2226, 0.8126, 0.089]], "relaxed_in": "r²SCAN", "starting_structure": "a calculated one from the Alexandria database"}, "ground_state": {"method": "r²SCAN", "program": "our DFT code", "energy_above_hull_meV_per_atom": 34, "magnetic_order": "none"}, "notes_on_the_results": {"notes": ["As the Fermi level rises through the gap, the defect's charge goes from +1 to −1. (+1/−1) lies 3.42 eV above the valence-band top and 1.48 eV below the conduction-band bottom. It takes more than one electron at once (negative U), and there the charge 0 lies 1.21 eV higher.", "Counting from the valence-band top, the study from r²SCAN's energies, in HSE06's gap of 4.0 eV, has (+1/−1) at 2.74 eV. That puts (+1/−1) 1.30 eV below HSE06's conduction-band bottom.", "At a charge of +1, it has 1 N at 1.06 Å. At a charge of −1, it has 1 Ga at 1.86 Å, 4 Mg at 1.90 to 2.41 Å and 2 N at 2.19 Å."]}, "run_times": {"this_property": ["Our DFT code, r²SCAN DFPT permittivity and Born charges with their ground state (16 atoms, 54 k-points, further k-points of its own for the field's response): 17 s on 16 vCPUs (AMD EPYC).", "Our DFT code, RPA@r²SCAN dielectric matrix at one q-point with its ground state (16 atoms, 2 k-points, 733 empty bands, 150 eV screening cutoff): 10 s on 16 vCPUs (AMD EPYC).", "Our DFT code, DD-RSH-CAM single point (16 atoms, 36 k-points): 41 s on 16 vCPUs (AMD EPYC).", "Our DFT code, DD-RSH-CAM's screened stand-in single point with band energies (16 atoms, 36 k-points, bands at 1 k-point): 38 s on 16 vCPUs (Intel Xeon).", "Our DFT code, r²SCAN single point (16 atoms, 54 k-points): 19 s on 4 vCPUs (Intel Xeon Platinum 8375C).", "Our DFT code, HSE06 single point with band energies (16 atoms, 36 k-points, bands at 1 k-point): 40 s on 16 vCPUs (AMD EPYC).", "Our DFT code, r²SCAN single point with band energies (16 atoms, 108 k-points, bands at 4 k-points): 10 s on 4 vCPUs (Intel Xeon 6975P-C).", "Our DFT code, r²SCAN DFPT Γ-point phonons, permittivity and Born charges with their ground state (16 atoms, 54 k-points, further k-points of its own for the field's response): 47 s on 16 vCPUs (AMD EPYC).", "pydefect, finite-size charge corrections, 19 runs: 2 to 3 s each on 4 vCPUs (AMD EPYC), summing to 45 s.", "Its runs, timed or not, include those on the perfect crystal, and the semilocal search for the defect's structures."]}}